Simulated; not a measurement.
{"formula": "AgPF6", "space_group": "R-3", "property": "elastic stiffness", "method": {"name": "r²SCAN, from the stresses under strains of about 1% with the atoms relaxed, at 0 K", "program": "dft", "known_error": "In our tests of r²SCAN on semiconductors and insulators without moments, the bulk modulus was typically 6% from the measured one (167 crystals), and the shear modulus 4%, mostly too high (57)."}, "notes": ["The constants are the independent ones, in Voigt's notation, with x along a and y in the plane of a and b.", "The first three moduli are a polycrystal's, as Hill's means of Reuss's and Voigt's bounds, and they give the sound speeds and the Debye temperature. The hydrostatic bulk modulus is a single crystal's, in the limit of zero pressure. The minimum conductivity is Cahill's estimate of what vibrations alone would carry in the same solid fully disordered, at high temperature, and isn't the crystal's.", "An elastically stable crystal can still have unstable vibrations.", "The remaining notes are on the crystal's structure and ground state.", "r²SCAN puts Cu's and Ag's filled d levels too high, so such a compound's gap is typically 1 to 2 eV too narrow, and can close."], "caution": "Some of these results are doubtful; see the notes after them.", "values": {"bulk_modulus_GPa": 19.8, "shear_modulus_GPa": 7.4, "young_modulus_GPa": 19.7, "poisson_ratio": 0.33, "elastically_stable": true, "elastic_constants_GPa": {"C11": 32.3, "C12": 11.9, "C13": 13.6, "C33": 36.0, "C44": 11.4, "C14": -5.1, "C15": 7.2}, "density_g_per_cm3": 4.09, "hydrostatic_bulk_modulus_GPa": 19.8, "bulk_modulus_bounds_GPa": [19.8, 19.8], "shear_modulus_bounds_GPa": [4.1, 10.7], "universal_anisotropy_index": 8.2, "bulk_over_shear_modulus": 2.69, "young_moduli_along_x_y_z_GPa": [11.2, 11.2, 27.6], "linear_compressibilities_along_x_y_z_per_TPa": [18.3, 18.3, 13.9], "longitudinal_sound_speed_km_per_s": 2.69, "transverse_sound_speed_km_per_s": 1.34, "mean_sound_speed_km_per_s": 1.51, "debye_temperature_K": 192, "minimum_lattice_thermal_conductivity_W_per_m_K": 0.55}, "structure": {"cell": {"a": 5.048, "c": 13.961}, "sites": [["Ag", "3a", 0, 0, 0], ["P", "3b", 0, 0, 0.5], ["F", "18f", 0.0516, 0.2838, 0.4332]], "relaxed_in": "r²SCAN", "starting_structure": "a calculated one from the Alexandria database"}, "ground_state": {"method": "r²SCAN", "program": "dft", "energy_above_hull_meV_per_atom": 0, "magnetic_order": "none"}, "notes_on_the_results": {"notes": ["The crystal is so anisotropic that its polycrystal's shear modulus, and what follows from that, is only a rough guide.", "The remaining notes are on the crystal's structure and ground state.", "Learned potentials relaxed some other structures of this formula and put them higher, and DFT didn't calculate them, so one may still be lower."]}, "run_times": {"this_property": ["r²SCAN relaxation in a fixed cell for the elastic constants, 4 runs (8 atoms, 6×6×6 k-mesh, 4 steps): 12 to 14 s each on 16 vCPUs (AMD EPYC), summing to 50 s.", "r²SCAN relaxation in a fixed cell for the elastic constants (8 atoms, 6×6×6 k-mesh, 1 step): 11 s on 4 vCPUs (AMD EPYC).", "Together these used 14 vCPU-minutes."]}}